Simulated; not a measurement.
{"formula": "ZrNbP", "space_group": "Pnma", "property": "electric field gradients and quadrupole couplings", "method": {"name": "r²SCAN", "program": "dft", "known_error": "In our tests on 74 crystals, 83 quadrupole couplings of various elements lay typically 10% from the measured ones, and within 25% four times in five, though small ones can be far off."}, "notes": ["The gradients are for atoms at rest. Vzz is the tensor's principal value of largest size. A coupling is the size of eQVzz/h, for the isotope's tabulated quadrupole moment Q (Stone, IAEA, INDC(NDS)-0833, 2021)."], "caution": "Some of these results are doubtful; see the notes after them.", "structure": {"cell": {"a": 6.893, "b": 3.576, "c": 8.32}, "sites": [["Zr", "4c", 0.0358, 0.25, 0.1686], ["Nb", "4c", 0.1382, 0.25, 0.5597], ["P", "4c", 0.2605, 0.25, 0.858]], "relaxed_in": "r²SCAN", "starting_structure": "a measured one from the Crystallography Open Database"}, "values": {"sites": {"Zr": {"Vzz_1e21_V_per_m2": -1.04, "asymmetry": 0.95, "isotope": "91Zr", "quadrupole_coupling_size_MHz": 4.43, "highest_NQR_line_MHz": 1.18}, "Nb": {"Vzz_1e21_V_per_m2": -4.32, "asymmetry": 0.0, "Vzz_axis": "at 82° to its shortest bond (to P)", "isotope": "93Nb", "quadrupole_coupling_size_MHz": 33.4, "highest_NQR_line_MHz": 5.57}, "P": {"Vzz_1e21_V_per_m2": 1.91, "asymmetry": 0.17}}}, "ground_state": {"method": "r²SCAN", "program": "dft", "energy_above_hull_meV_per_atom": 0, "magnetic_order": "none"}, "notes_on_the_results": {"notes": ["By Löwdin's projections, Nb's d orbitals hold 4.47 electrons, and dxy + dx²−y² − (dxz + dyz)/2 − dz² is −0.11, with z along the axis of Vzz. These counts move charge from anions to cations, so they compare only between sites with like neighbours, and to about 0.03 electron. A positive imbalance makes Vzz more positive, but uneven p orbitals, which aren't counted, often outweigh it.", "At Zr and P, a coarser mesh of k-points may change the gradient by up to a quarter, or by 0.04 × 10²¹ V/m² where it is small.", "Where the asymmetry is near 1, Vzz's sign and axis say little."]}, "run_times": {"this_property": ["r²SCAN single point with electric field gradients (12 atoms, 910 k-points): 8 s on 16 vCPUs (AMD EPYC).", "r²SCAN single point with electric field gradients (12 atoms, 420 k-points): 12 s on 4 vCPUs (AMD EPYC).", "r²SCAN single point (12 atoms, 420 k-points): 23 s on 4 vCPUs (AMD EPYC).", "Together these used 4.5 vCPU-minutes."]}}